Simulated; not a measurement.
{"formula": "TiVFe4", "space_group": "F-43m", "property": "relaxed structure and formation energy", "method": {"name": "r²SCAN", "program": "dft", "known_error": "On magnetic metals in our tests, it missed measured formation enthalpies by 0.08 eV per atom and volumes by 2% on average. Its competing phases and elements may have used any of our builds. Put on one zero, their energies agreed within 0.13 meV per atom in nine of ten, but about one magnetic run in fifty ended in another state."}, "notes": ["A learned potential took the relaxation's first steps, and DFT finished it. No distortion of lower symmetry was looked for, except any that an order of spins or orbitals brings, so the crystal may be unstable against one.", "The hull is built from a list of measured and predicted phases of these elements, in the same method. Most of those were relaxed by a learned potential and then loosely by DFT, which in a few left the potential's cell as it was.", "In our tests the cohesive energies of 22 transition metals missed by 0.4 eV per atom on average, and a compound carries its elements' errors in proportion.", "The states at the Fermi level are averaged over about 0.1 eV.", "The formation energy is relative to ω-Ti (lower in r²SCAN than its usual form), bcc V and ferromagnetic bcc Fe.", "Our list of phases has no other structure of this formula, so none was compared.", "r²SCAN puts the magnetic metals Cr, Fe and Co too low in energy beside many of their compounds, so one that has been made can seem unstable, most of all where that element is among its competing phases. In our tests, the formation energies of CoSb, Co₂P, Zr₂Co, HfCo₂, FeGe, FeSi and Cr₃Si lay about 0.1 to 0.2 eV per atom above measured ones, but those of Pt's alloys with Cr or Fe (CrPt₃, FePt, FePt₃ and Fe₃Pt) lay about as far below.", "r²SCAN can give a metal moments that are too large, or that the real one lacks, and can choose the wrong order."], "values": {"formation_energy_eV_per_atom": -0.081, "energy_above_hull_meV_per_atom": 91, "cohesive_energy_eV_per_atom": 4.75, "band_gap_eV": 0.0, "states_at_fermi_level_per_eV_per_atom": 1.18, "unenhanced_sommerfeld_coefficient_mJ_per_K2_per_mol_of_atoms": 2.79, "density_g_per_cm3": 6.88, "volume_Å3_per_atom": 12.95, "magnetic_order": "ferrimagnetic", "kind_of_order_is_decided_in_this_method": true, "net_moment_μB_per_formula_unit": 5.58, "dimensions_of_bonding": 3, "is_polar": false, "nearest_neighbours_Å": {"Fe–Fe": 2.39, "Ti–Fe": 2.81, "V–Fe": 2.81}, "neighbours": {"Ti": "12 Fe at 2.81 Å and 4 V at 2.93 Å", "V": "12 Fe at 2.81 Å and 4 Ti at 2.93 Å", "Fe": "6 Fe (3 at 2.39 and 3 at 2.40 Å), 3 V at 2.81 Å and 3 Ti at 2.81 Å [icosahedron]"}, "lowest_mixture_of_other_formulas": [{"formula": "TiFe2", "space_group": "Fd-3m", "share_of_atoms": 0.5, "formation_energy_eV_per_atom": -0.218, "structure_is_by_analogy": true}, {"formula": "VFe2", "space_group": "I4/mmm", "share_of_atoms": 0.5, "formation_energy_eV_per_atom": -0.127, "structure_is_by_analogy": true}], "energy_above_that_mixture_meV_per_atom": 91}, "structure": {"cell": {"a": 6.774}, "sites": [["Ti", "4a", 0, 0, 0], ["V", "4c", 0.25, 0.25, 0.25], ["Fe", "16e", 0.6248, 0.6248, 0.6248]], "relaxed_in": "r²SCAN", "before_relaxation": {"source": "a calculated one from the Alexandria database", "space_group": "F-43m", "cell": {"a": 6.681}, "sites": [["Ti", "4a", 0, 0, 0], ["V", "4c", 0.25, 0.25, 0.25], ["Fe", "16e", 0.625, 0.625, 0.625]]}}, "notes_on_the_results": {"notes": ["The TiFe₂ in the mixture lies 7 meV per atom below a measured form, which is in space group P6_3/mmc (COD 1539904)."]}, "run_times": {"relaxation_and_ground_state": ["The learned potential PET-OMat, first guess at the structure, which DFT may not use (6 atoms): 8 s on 4 vCPUs (AMD EPYC).", "r²SCAN single point (6 atoms, 5×5×5 k-mesh, spin-polarised): 44 s on 4 vCPUs (AMD EPYC).", "r²SCAN relaxation (6 atoms, 8×8×8 k-mesh, spin-polarised, 7 steps): 20 s on 4 vCPUs (AMD EPYC).", "r²SCAN relaxation (12 atoms, 256 k-points, spin-polarised, 6 steps): 24 s on 16 vCPUs (AMD EPYC).", "r²SCAN single point, 16 runs: from 6 s (6 atoms, 8×8×8 k-mesh, light settings) to 27 s (12 atoms, 256 k-points, spin-polarised, light settings) on 4 vCPUs (AMD EPYC), summing to 4.5 min.", "r²SCAN single point (12 atoms, 576 k-points, spin-polarised): 24 s on 16 vCPUs (AMD EPYC).", "r²SCAN single point with band energies (6 atoms, 11×11×11 k-mesh, bands at 108 k-points, spin-polarised): 91 s on 4 vCPUs (Intel Xeon).", "Together these used 42 vCPU-minutes."]}}